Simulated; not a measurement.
{"material": "W(110) on WC-ended W₂C(110) (ζ-Fe₂N structure)", "family": "metal films on conducting carbides and nitrides", "design": {"metal": "W(110)", "substrate": "W2C(110):WC"}, "interface": "W(110) on WC-ended W₂C(110) (ζ-Fe₂N structure)", "metal_structure": "bcc", "model": "A clean film on a clean face, at 0 K. It is strained to a common cell with at least six of its atoms to a layer, and never to a smaller one or a multiple of that, even where the two lattices match, so it usually meets the face at many different sites. The work of adhesion is the work to part them, or twice the metal's surface energy if that is less. The contact angle follows from it by the Young–Dupré equation.", "method": "r²SCAN+rVV10 with PAW at 450 eV, in the DFT code. The learned potential PET-MAD searched for the face's reconstruction and the film's placing, and DFT relaxed the lowest that it found, with the ceramic's lower half held and the film's outer layers rigid. There is no dipole correction. Each material's crystal and surface energy, and an insulator's band edges, were calculated once beforehand, and aren't among this design's timed runs.", "check_against_measurements": {"summary": "The work of adhesion was compared with published wetting, mostly read at second hand (Samsonov 1980, Xiao 1996, Nicholas 1998, Frage 2002, and others). Nearly all is of liquid drops, whose works were divided by 0.78, the median ratio of the liquids' measured tensions to the calculated surface energies. Only six pairs on these crystals were scored, too few for a verdict. Changes between Ag, Cu, Co and Ni on TiN were 0.89 J/m² off, against 1.68 for predicting none. The one change of substrate was 2.7 J/m² off, against a single doubtful angle for Co on ZrN, so the least change is supported only for a change of metal. On TiN and TiC, Ag, Cu, Co and Sn came out 0.5 to 1.2 J/m² too high. Pairs that reacted in the laboratory or were disputed were left out, though some are allowed here, such as Co on TiC. The angle was not scored, and the height is unchecked. Those six are all on the rock salt structure. Two that were found later, Cu on Mo₂C and Ag on Ti₂SnC, were missed by 0.1 and 0.2 J/m². The second was calculated to wet fully, so its value is just twice silver's surface energy. The other structures are unchecked, as are films of Sb, Bi and compounds.", "properties": {"work of adhesion": {"bar": "missed, with an error in a change of 1.30 J/m² where at most 0.45 was allowed, on 4 independent changes where 8 were needed", "least_change_taken_as_resolved": "1.5 J/m²"}}}, "warnings": ["This face's ending names its highest atoms, or an ionic crystal's highest cation, which needn't make up its whole outer plane."], "work_of_adhesion_J_per_m2": 5.15, "work_to_part_J_per_m2": 5.15, "work_to_part_before_sides_relax_J_per_m2": 6.36, "work_to_part_by_PET_MAD_J_per_m2": 4.56, "contact_angle_degrees": 72, "metal_surface_energy_J_per_m2": 3.91, "ceramic_surface_energy_mean_of_both_faces_J_per_m2": 3.34, "first_layer_above_highest_ceramic_atom_angstrom": 1.5, "first_layer_to_nearest_ceramic_atom": {"W–W": {"least_angstrom": 2.44, "mean_angstrom": 2.76}, "W–C": {"least_angstrom": 2.02, "mean_angstrom": 2.6}}, "in_the_top_angstrom_of_a_cell_of_the_bare_face": "2 C and 2 W", "area_angstrom2": 79.8, "film_principal_strains": [0.0358, -0.009], "angle_as_laid_between_film_shortest_in_plane_bond_and_face_shortest_repeat_degrees": 30.6, "k_mesh": [5, 2, 1], "crystals": ["W₂C is indexed in Pbcn, with a = 4.710 Å, b = 6.064 Å, c = 5.195 Å, as DFT relaxed it. It started from the Materials Project's entry mp-2034, which PET-MAD relaxed first."], "structure_relaxed_by_PET_MAD": {"cell_angstrom": [[0.0, 5.195, 0.0], [-15.358, 0.0, 0.0], [0.0, 0.0, 29.736]], "elements": ["W", "W", "W", "W", "C", "C", "C", "C", "C", "C", "C", "C", "W", "W", "W", "W", "W", "W", "W", "W", "W", "W", "W", "W", "W", "W", "W", "W", "C", "C", "C", "C", "C", "C", "C", "C", "W", "W", "W", "W", "W", "W", "W", "W", "W", "W", "W", "W", "W", "W", "W", "W", "C", "C", "C", "C", "C", "C", "C", "C", "W", "W", "W", "W", "W", "W", "W", "W", "W", "W", "W", "W", "W", "W", "W", "W", "W", "W", "W", "W", "W", "W", "W", "W", "W", "W", "W", "W", "W", "W", "W", "W", "W", "W", "W", "W", "W", "W", "W", "W", "W", "W", "W", "W", "W", "W", "W", "W", "W", "W", "W", "W", "W", "W", "W", "W"], "positions_angstrom": [[-4.642, 2.018, 5.8], [-12.321, 2.018, 5.8], [-0.802, 0.579, 5.801], [-8.481, 0.579, 5.801], [-6.541, 1.214, 5.5], [-14.22, 1.214, 5.5], [-2.702, 1.382, 5.501], [-10.38, 1.382, 5.501], [-4.028, 3.89, 6.342], [-11.707, 3.89, 6.342], [-0.188, 3.902, 6.342], [-7.867, 3.902, 6.342], [-5.946, 4.73, 6.638], [-13.625, 4.73, 6.638], [-2.106, 3.062, 6.638], [-9.785, 3.062, 6.638], [-3.294, 0.368, 7.41], [-10.972, 0.368, 7.41], [-7.132, 2.228, 7.411], [-14.811, 2.228, 7.411], [-4.407, 3.017, 8.35], [-12.086, 3.017, 8.35], [-0.568, 4.775, 8.35], [-8.247, 4.775, 8.35], [-5.637, 0.405, 9.237], [-13.316, 0.405, 9.237], [-1.797, 2.193, 9.237], [-9.476, 2.193, 9.237], [-3.704, 1.272, 9.292], [-11.383, 1.272, 9.292], [-7.544, 1.325, 9.292], [-15.223, 1.325, 9.292], [-1.036, 3.896, 10.202], [-8.715, 3.896, 10.202], [-4.876, 3.896, 10.202], [-12.554, 3.896, 10.202], [-2.965, 4.774, 10.249], [-10.644, 4.774, 10.249], [-6.804, 3.019, 10.249], [-14.483, 3.019, 10.249], [-0.289, 0.42, 11.179], [-8.017, 0.461, 11.13], [-4.138, 2.155, 11.154], [-11.8, 2.188, 11.18], [-1.508, 3.037, 12.121], [-9.189, 3.083, 12.108], [-5.358, 4.685, 12.14], [-13.016, 4.773, 12.05], [-2.645, 0.41, 12.889], [-10.351, 0.469, 12.975], [-6.513, 2.109, 12.994], [-14.183, 2.208, 12.864], [-0.739, 1.336, 13.073], [-8.465, 1.369, 13.042], [-4.602, 1.217, 12.992], [-12.265, 1.327, 13.022], [-4.149, 3.912, 15.827], [-12.016, 3.985, 16.06], [-0.324, 3.261, 15.276], [-8.027, 4.094, 15.544], [-15.18, 4.794, 13.896], [-7.677, 4.756, 13.695], [-3.924, 2.999, 13.843], [-11.454, 3.029, 14.0], [-4.726, 0.544, 15.0], [-12.746, 0.28, 14.761], [-1.544, 1.524, 15.122], [-8.862, 2.209, 14.988], [-6.128, 3.224, 15.444], [-13.819, 2.647, 15.476], [-2.11, 4.154, 15.263], [-9.979, 4.82, 15.523], [-3.703, 7.59, 17.261], [-2.259, 5.303, 17.569], [-0.776, 8.06, 17.459], [-6.525, 6.911, 17.56], [-5.149, 4.677, 17.61], [-9.3, 6.416, 17.596], [-7.912, 4.06, 17.569], [-12.084, 5.977, 17.424], [-10.637, 8.72, 17.687], [-14.818, 5.717, 17.439], [-13.332, 8.53, 17.768], [-2.976, 8.915, 19.715], [-1.586, 6.58, 19.748], [-0.188, 4.212, 19.75], [-5.762, 8.39, 19.764], [-4.369, 6.078, 19.767], [-8.555, 7.888, 19.82], [-7.168, 5.559, 19.802], [-11.348, 7.425, 19.829], [-9.95, 5.062, 19.818], [-14.156, 7.002, 19.776], [-12.725, 4.669, 19.844], [-3.671, 7.469, 22.001], [-2.275, 5.108, 22.001], [-0.878, 7.942, 22.001], [-6.463, 6.997, 22.001], [-5.067, 4.636, 22.001], [-9.255, 6.525, 22.001], [-7.859, 4.163, 22.001], [-12.048, 6.052, 22.001], [-10.651, 8.886, 22.001], [-14.84, 5.58, 22.001], [-13.444, 8.414, 22.001], [-2.973, 8.886, 24.236], [-1.576, 6.525, 24.236], [-0.18, 4.163, 24.236], [-5.765, 8.414, 24.236], [-4.369, 6.052, 24.236], [-8.557, 7.942, 24.236], [-7.161, 5.58, 24.236], [-11.35, 7.469, 24.236], [-9.953, 5.108, 24.236], [-14.142, 6.997, 24.236], [-12.746, 4.636, 24.236]]}, "structure_relaxed_by_DFT": {"cell_angstrom": [[0.0, 5.195, 0.0], [-15.358, 0.0, 0.0], [0.0, 0.0, 29.736]], "elements": ["W", "W", "W", "W", "C", "C", "C", "C", "C", "C", "C", "C", "W", "W", "W", "W", "W", "W", "W", "W", "W", "W", "W", "W", "W", "W", "W", "W", "C", "C", "C", "C", "C", "C", "C", "C", "W", "W", "W", "W", "W", "W", "W", "W", "W", "W", "W", "W", "W", "W", "W", "W", "C", "C", "C", "C", "C", "C", "C", "C", "W", "W", "W", "W", "W", "W", "W", "W", "W", "W", "W", "W", "W", "W", "W", "W", "W", "W", "W", "W", "W", "W", "W", "W", "W", "W", "W", "W", "W", "W", "W", "W", "W", "W", "W", "W", "W", "W", "W", "W", "W", "W", "W", "W", "W", "W", "W", "W", "W", "W", "W", "W", "W", "W", "W", "W"], "positions_angstrom": [[-4.642, 2.018, 5.8], [-12.321, 2.018, 5.8], [-0.802, 0.579, 5.801], [-8.481, 0.579, 5.801], [-6.541, 1.214, 5.5], [-14.22, 1.214, 5.5], [-2.702, 1.382, 5.501], [-10.38, 1.382, 5.501], [-4.028, 3.89, 6.342], [-11.707, 3.89, 6.342], [-0.188, 3.902, 6.342], [-7.867, 3.902, 6.342], [-5.946, 4.73, 6.638], [-13.625, 4.73, 6.638], [-2.106, 3.062, 6.638], [-9.785, 3.062, 6.638], [-3.294, 0.368, 7.41], [-10.972, 0.368, 7.41], [-7.132, 2.228, 7.411], [-14.811, 2.228, 7.411], [-4.407, 3.017, 8.35], [-12.086, 3.017, 8.35], [-0.568, 4.775, 8.35], [-8.247, 4.775, 8.35], [-5.637, 0.405, 9.237], [-13.316, 0.405, 9.237], [-1.797, 2.193, 9.237], [-9.476, 2.193, 9.237], [-3.704, 1.272, 9.292], [-11.383, 1.272, 9.292], [-7.544, 1.325, 9.292], [-15.223, 1.325, 9.292], [-1.036, 3.896, 10.202], [-8.715, 3.896, 10.202], [-4.876, 3.896, 10.202], [-12.554, 3.896, 10.202], [-2.965, 4.774, 10.249], [-10.644, 4.774, 10.249], [-6.804, 3.019, 10.249], [-14.483, 3.019, 10.249], [-0.289, 0.416, 11.166], [-8.026, 0.466, 11.117], [-4.129, 2.163, 11.136], [-11.824, 2.17, 11.156], [-1.527, 3.07, 12.129], [-9.224, 3.087, 12.113], [-5.373, 4.692, 12.121], [-13.03, 4.77, 12.046], [-2.674, 0.38, 12.885], [-10.364, 0.478, 12.958], [-6.531, 2.116, 12.978], [-14.202, 2.201, 12.851], [-0.77, 1.324, 13.057], [-8.493, 1.372, 13.045], [-4.625, 1.222, 12.983], [-12.289, 1.317, 13.013], [-4.151, 3.866, 15.778], [-11.985, 3.972, 16.015], [-0.341, 3.241, 15.33], [-8.019, 4.165, 15.524], [-15.201, 4.756, 13.854], [-7.692, 4.722, 13.642], [-3.927, 3.024, 13.792], [-11.491, 3.059, 13.915], [-4.682, 0.569, 14.993], [-12.796, 0.26, 14.753], [-1.575, 1.494, 15.086], [-8.844, 2.262, 14.997], [-6.136, 3.233, 15.419], [-13.81, 2.672, 15.438], [-2.112, 4.154, 15.272], [-10.006, 4.808, 15.484], [-3.696, 7.575, 17.296], [-2.25, 5.299, 17.566], [-0.778, 8.014, 17.451], [-6.516, 6.911, 17.527], [-5.143, 4.669, 17.568], [-9.277, 6.428, 17.555], [-7.894, 4.066, 17.54], [-12.091, 5.98, 17.402], [-10.611, 8.723, 17.648], [-14.83, 5.678, 17.399], [-13.324, 8.513, 17.741], [-2.973, 8.895, 19.684], [-1.577, 6.568, 19.721], [-0.184, 4.201, 19.699], [-5.758, 8.382, 19.718], [-4.364, 6.062, 19.721], [-8.542, 7.877, 19.776], [-7.16, 5.545, 19.759], [-11.335, 7.415, 19.775], [-9.946, 5.052, 19.76], [-14.154, 6.986, 19.724], [-12.717, 4.661, 19.796], [-3.663, 7.457, 21.954], [-2.267, 5.096, 21.954], [-0.871, 7.929, 21.954], [-6.456, 6.985, 21.954], [-5.059, 4.623, 21.954], [-9.248, 6.512, 21.954], [-7.852, 4.151, 21.954], [-12.04, 6.04, 21.954], [-10.644, 8.874, 21.954], [-14.832, 5.568, 21.954], [-13.436, 8.402, 21.954], [-2.965, 8.874, 24.189], [-1.569, 6.512, 24.189], [-0.173, 4.151, 24.189], [-5.757, 8.402, 24.189], [-4.361, 6.04, 24.189], [-8.55, 7.929, 24.189], [-7.154, 5.568, 24.189], [-11.342, 7.457, 24.189], [-9.946, 5.096, 24.189], [-14.134, 6.985, 24.189], [-12.738, 4.623, 24.189]]}, "notes_on_the_results": {"warnings": ["The ceramic's highest atom, from which the height is taken, is one C that stands 0.27 Å higher than the top of the bare face. It needn't have risen alone."]}, "run_times": ["search of a film's placings with PET-MAD (116 atoms): 152 s on 16 vCPUs (AMD EPYC).", "r²SCAN+rVV10 relaxation of a slab, 5 runs (44 to 116 atoms): 41 to 710 s each on 16 vCPUs (AMD EPYC, Intel Xeon)."]}